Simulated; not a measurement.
{"property": "XPS core-level shifts at a defect", "host": "silicon", "formula": "Si", "space_group": "Fd-3m", "defect": "Y on a site of Si", "symbol": "Y_Si(-1)", "charge": -1, "series": ["Core-level shifts of the host's atoms around a guest on a site of Si in silicon"], "method": "Every value is calculated by DFT, and not measured, in the plane-wave PAW program VASP 6.6.1. The cell has 216 sites, on a lattice from r²SCAN in our DFT code, with one mean-value k-point, a cutoff of 320 eV and the PAW files Si_GW and Y_sv. The start is the lowest state of this charge in an earlier search of many sites, shapes and spins, in r²SCAN and HSE06. Its relaxation is in the meta-GGA r²SCAN, as a closed shell. That state's bonds, charges and core levels are used to choose at most three atoms, within 5.5 Å of the defect. On that structure, r²SCAN, the screened hybrid HSE06 and the GGA PBEsol give each one's binding energy as the difference of two total energies (ΔSCF), without and with a whole core hole. Its electron leaves the cell, the valence electrons relax, and the atoms and the other core electrons are held. The hole has no spin, and there is no spin–orbit coupling. Such an energy holds a constant of the PAW file, so only its shift is given, from a reference in the same supercell. Our own code aligns each cell with the perfect one by its far atoms' core levels, and takes out the potential of a charged defect's images, as Kumagai and Oba's point charges (Phys. Rev. B 89, 195205) in the crystal's calculated static permittivity. The warm-ups start from neutral atoms' density, which in a charged cell draws a harmless warning from VASP's mixer (BRMIX).", "definitions": "A positive shift is to a higher binding energy. It's that between two peaks of one sample, with one Fermi level, in the limit of few defects. A defect that moves the Fermi level also moves all the peaks together, which isn't counted. A charged defect's own potential is counted, with no screening by free carriers or by a nearby defect of the other sign. The initial-state part is from the Kohn–Sham core level in the ground state, and the screening part is the rest, which is negative where the electrons screen the hole better than at the reference. The final state is the one that an SCF with a closed shell reached, and there are no satellites, widths or intensities. Few atoms lie beside a dilute defect, so a shift doesn't show that its peak could be seen. A small v is a vacancy.", "lab_check": "This method missed its lab check, whose mark was a mean miss of 25%. On 36 shifts of a host's atom with one or two known bonds changed, r²SCAN's mean miss was 0.63 eV, or 56% of the measured shifts' mean size (59% in HSE06 and 52% in PBEsol). Of the 34 that were measured at 0.3 eV or more, it gave 33 the right sign and 1 almost no shift, but it gave the smaller shift of Si–H in silicon the wrong sign. All are lines of O, C, Si, Ge or As, so no metal's line was checked, and none was measured at a lone defect in a bulk crystal. They are of the same bond at a surface, at an interface or in a film, where its strain, screening and charge differ. Our shift was too large in 13 of the 14 where our defect was charged (mostly O–H), and too small in 15 of the 22 where it was neutral. On 6 shifts between two forms of a guest, mostly in heavily doped or implanted samples, r²SCAN's mean miss was 2.55 eV (89%), with every sign right. Most of that miss is from two shifts in SiO₂ between forms of opposite charge, which it made about 2.5 times too large.", "known_error": "In our tests in r²SCAN, a cell about twice as large moved 35 shifts at 16 charged defects by a mean 0.02 eV (1.5% of their mean size) and at most 0.08, and 12 shifts at 6 neutral ones by a mean 0.04 eV (6%) and at most 0.15, at a deep defect in silicon. A cutoff of 600 eV with harder PAW files for the light elements moved 20 shifts by a mean 0.01 eV (0.7%). Like atoms' core levels in the perfect cells differ by up to 0.04 eV, and mostly by under 0.01, so a shift of under 0.1 eV means little. Searching 47 defects again, with three times the random moves, found a state that was over 0.1 eV lower at 5 of their 154 stable charges (3%), all in oxides.", "notes": ["Y's own line isn't given, as this defect is the reference for Y's other forms in this crystal.", "With one k-point, atoms that should be alike beside a deep defect in silicon can differ in their places and shifts, and the most shifted of them is the one given. ", "In our tests on a few gas molecules, the frozen core of this PAW file for Si made Si 2p shifts about 10% larger than all-electron ΔSCF's in PySCF with bonds to F or Cl, and about 20% with bonds to O."], "lines": [{"line": "Si 2p", "atom": "Si7", "which": "the Si whose bonds the defect changes most, or one of several such, which is on or near a site of its own, 2.8 Å from the nearest part of the defect", "neighbours_in_r²SCAN": "3 Si at 2.33 to 2.34 Å and 1 Y at 2.78 Å", "against": "the line of Si in the perfect crystal", "shift_eV": {"r²SCAN": -1.07, "HSE06": -1.08, "PBEsol": -0.96}, "agreement_between_methods": "The three methods agree on the sign. They span 0.12 eV, or 12% of their mean size.", "parts_in_r²SCAN_eV": {"initial_state": -1.05, "screening": -0.02}, "alignment_and_images_included_in_r²SCAN_eV": -0.18, "reference_sites_in_r²SCAN": [{"neighbours": "4 Si at 2.36 Å"}]}], "structure_in_r²SCAN": {"shape": "One Si lies between the sites, with 6 Si at 2.37 to 2.88 Å and 1 Y at 2.88 Å. One Y lies 0.85 Å from a 4-fold site of Si, with 7 Si at 2.78 to 3.28 Å. A 4-fold site of Si is empty, 1.37 Å from the Si and 1.51 Å from the Y. Those two atoms are 2.88 Å apart.", "largest_force_eV_per_Å": 0.03, "triplet_above_the_closed_shell_at_this_structure_and_k_point_eV": 0.74, "nearest_and_most_shifted_atoms": {"columns": "atom, x, y and z (Å from the defect's middle), and initial-state shift (eV; Si 2p) from its own site in the perfect crystal, or for one of the defect's own atoms from its reference", "rows": ["Si1 0.806 -0.844 -0.806 -0.31", "Y2 -0.824 0.887 0.824 –", "Si3 -1.408 -1.438 -1.414 -0.13", "Si4 1.414 -1.438 1.408 -0.13", "Si5 1.421 1.371 -1.420 -0.10", "Si6 0.039 2.705 2.748 -1.05", "Si7 -2.748 2.705 -0.038 -1.05", "Si8 -2.699 -0.052 2.699 -1.02", "Si9 -0.005 -2.782 -2.759 -0.09", "Si10 2.759 -2.782 0.006 -0.09", "Si11 2.761 -0.030 -2.761 -0.08", "Si12 1.372 -4.112 -1.372 -0.15", "Si13 1.370 -1.399 -4.094 -0.15", "Si14 4.095 -1.399 -1.370 -0.15", "Si15 -0.017 2.703 -2.737 -0.10", "Si16 2.737 2.703 0.018 -0.10", "Si17 -4.083 -1.408 1.384 -0.30", "Si18 -1.348 -4.157 -4.136 -0.32", "Si19 4.137 -4.156 1.348 -0.32", "Si20 4.134 1.318 -4.133 -0.31"]}, "primitive_cell_Å": ["0.0000 2.7221 -2.7221", "-2.7221 -2.7221 0.0000", "0.0000 2.7221 2.7221"], "supercell_matrix": [[-3, -6, -3], [-3, 0, 3], [-3, 0, -3]], "nearest_image_Å": 16.3}, "run_times": ["r²SCAN relaxation in VASP, with core levels and a triplet's single point (216 atoms): 930 s on 16 vCPUs (AMD EPYC).", "r²SCAN relaxation of the perfect cell in VASP, with core levels and Bader charges (216 atoms): 466 s on 16 vCPUs (AMD EPYC).", "r²SCAN single point in VASP, and its Bader charges in critic2 (216 atoms): 447 s on 16 vCPUs (Intel Xeon).", "r²SCAN single points without a core hole and with each, in VASP, from a semilocal warm-up, 2 runs (216 atoms): 488 to 818 s each on 16 vCPUs (AMD EPYC, Intel Xeon).", "HSE06 single point without a core hole, in VASP, from a semilocal warm-up, 2 runs (216 atoms): 1,251 to 1,406 s each on 16 vCPUs (AMD EPYC).", "HSE06 single point with a core hole, in VASP, from a semilocal warm-up, 2 runs (216 atoms): 870 to 1,283 s each on 16 vCPUs (AMD EPYC).", "PBEsol single points without a core hole and with each, in VASP, from a semilocal warm-up, 2 runs (216 atoms): 297 to 635 s each on 16 vCPUs (AMD EPYC, Intel Xeon).", "PBEsol single point without a core hole, in VASP, from a semilocal warm-up (216 atoms): 156 s on 16 vCPUs (AMD EPYC)."]}